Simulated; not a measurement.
{"formula": "GaMo4Te4Se4", "space_group": "F-43m", "property": "vacancy", "of": {"defect": "Se vacancy", "charge": 0}, "method": {"name": "r²SCAN supercell, relaxed in a fixed cell", "program": "dft", "known_error": "In 25 pure metals the vacancy's energy was 0.3 eV from the measured one on average and up to 1.1 eV off, and five vacancies other than O's in compounds with a gap were 0.2 to 1.1 eV too low; no alloy or metallic compound was checked, and of magnetic compounds only two oxides, whose O vacancies were 0.3 and 0.9 eV too high."}, "notes": ["It is in a ferromagnetic supercell of 65 atoms that repeats every 10.8 Å.", "In the compound the chemical potential of Se is at most its element's, and wherever it is lower, the vacancy costs less by as much.", "Only the neutral defect was calculated, though in a crystal with a gap a charged one may cost less.", "The values leave out spin–orbit coupling.", "The remaining notes are on the crystal's structure and ground state.", "r²SCAN can choose the wrong magnetic order, or give one to a crystal that really has none."], "caution": "The crystal's structure or ground state is in some doubt; see the notes after the results.", "structure": {"cell": {"a": 10.74}, "sites": [["Ga", "4a", 0, 0, 0], ["Mo", "16e", 0.405, 0.405, 0.405], ["Te", "16e", 0.1372, 0.1372, 0.1372], ["Se", "16e", 0.6304, 0.6304, 0.6304]], "relaxed_in": "r²SCAN", "starting_structure": "a calculated one from the Materials Project"}, "values": {"formation_energy_with_its_atom_put_in_its_element_eV": 3.94, "the_same_with_no_atom_moved_eV": 4.13, "element_as": "trigonal Se (space group P3_121)", "change_of_net_moment_muB": 0.0}, "ground_state": {"method": "r²SCAN", "program": "dft", "energy_above_hull_meV_per_atom": 0, "magnetic_order": "ferromagnetic", "kind_of_order_is_decided_in_this_method": false}, "notes_on_the_results": {"notes": ["A magnetic order or a slight distortion makes its Se atoms unlike, and this is the cheapest that was calculated.", "Relaxing moves the nearest atoms: 3 Mo by 0.05 Å inwards on average.", "The crystal's gap in r²SCAN is 0.34 eV, and the vacancy leaves no level deep in it, and no free electrons or holes. Its filled levels lie in the valence band or near it, so any electrons that it frees lie that low, which doesn't rule out a deep donor.", "The vacancy is set against the supercell relaxed without it, which lies 0.09 eV under the undistorted crystal. A learned potential (PET-OMat) gave DFT its first guesses, and found no other low minimum by pushing the atoms around this vacancy. Also relaxed: another Se, 0.04 eV higher (its largest move is Mo's 0.20 Å).", "The remaining notes are on the crystal's structure and ground state.", "The magnetic order is undecided, since the lowest states are too close to rank with confidence.", "A distortion to a lower symmetry strains the crystal by up to 0.9% and shifts atoms by up to 0.05 Å, which is averaged out in the structure that is given.", "In r²SCAN, a gap as narrow as this crystal's is often half the real one, or less."]}, "run_times": {"this_property": ["The learned potential PET-OMat, relaxations of a supercell with a vacancy (64 atoms, 2 defect positions): 56 s on 16 vCPUs (AMD EPYC).", "r²SCAN relaxation in a fixed cell, 3 runs (12 k-points, spin-polarised): from 7.1 min (65 atoms, 11 steps) to 13 min (64 atoms, 13 steps) on 16 vCPUs (AMD EPYC), summing to 28 min.", "r²SCAN single point, 6 runs (spin-polarised): from 31 s (13 atoms, 180 k-points) to 5.5 min (64 atoms, 36 k-points) on 16 vCPUs (AMD EPYC), summing to 19 min.", "r²SCAN single point (13 atoms, 60 k-points, spin-polarised): 40 s on 4 vCPUs (AMD EPYC).", "Together these used 13 vCPU-hours.", "Its runs, timed or not, include those on the perfect crystal, but not any shared ones behind its element's energy."]}}